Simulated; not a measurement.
{"film": "amorphous Ga₂O₃", "defect": "an oxygen vacancy", "method": "Plane-wave PAW DFT in VASP 6.6.1, with the potentials In_d, Ga_d_GW, Zn, O and H, at 450 eV, in a periodic amorphous cell of about 72 metal atoms, made self-consistent at the one k-point (¼, ¼, ¼). Each run begins with a rough one in PBEsol, which in a charged cell gives a BRMIX warning, as it starts from neutral atoms. Every run is a single point at a structure that r²SCAN relaxed in our DFT code, in a cell that a learned potential had quenched. A defect's structure is a minimum from a search about one site. It needn't be the lowest there, nor its charge the stable one. The cell has one defect for about 100 O, and a uniform background cancels any charge. Its O are matched to the perfect film's by the least movement, which also names any vacant site, and a distance from the defect is from the nearest of that site and its H. r²SCAN and LAK are meta-GGAs, and HSE06 is a screened hybrid. A hyperfine coupling, as ESR or ENDOR sees it, is between the cell's one unpaired electron and a nucleus, with the atoms at rest, scalar relativity and no spin–orbit coupling. It has an isotropic (Fermi contact) part and a dipolar one, and its principal values include both. The core's polarisation is included for O, and left out for the metals. The nuclear g-factors are 5.586 for ¹H, −0.758 for ¹⁷O, 1.231 for ¹¹⁵In, 1.344 for ⁶⁹Ga and 0.350 for ⁶⁷Zn, from PySCF's table. An atom's spin is that within its own sphere, so the atoms' spins add up to less than one, and H's small sphere holds only about 37% of a neutral H atom's. The spread is the share of the atoms over which the spin lies, by the participation ratio of their spins' sizes. The pattern's standard deviation is that in field of all the ESR lines together, resolved splittings included, from the couplings of all the cell's In, Ga and H, taken as those isotopes, over all directions, at a g of 2 and in a much greater field. It isn't one line's width, and where one nucleus gives most of it, ESR may see separate lines. In, Ga and Zn count as bonded to O within 2.65, 2.35 and 2.5 Å, and to H within 2.45, 2.2 and 2.25, and H to O within 1.3.", "film's_making": "The film is modelled by 8 cubic, periodic and stoichiometric cells of 180 atoms, with no surface and no hydrogen of their own. A learned potential cooled each from a melt, at 10 K/ps from 1,900 to 700 K, at no pressure. r²SCAN relaxed the cells to zero pressure, though a cube keeps a shear stress of about 1 GPa, and aged them: it put a vacancy (neutral, and +2) or a proton at each O, or a hydride beside each metal atom, relaxed, undid that and relaxed again, and kept any form that was over 0.04 eV lower with no O–O or metal–metal bond. A wider search can still find lower ones. A sputtered or ALD film isn't made so, and its structure may differ.", "known_errors": "Such a form is almost never the stable one, and many sites have none. Of about 2,100, 99% lay over the mean of the two neighbouring charges in HSE06, and a neutral H atom by 1.7 to 3.2 eV. In eight small radicals in r²SCAN, each element's largest principal values were on average within 3% of those of PySCF with all electrons. In another, whose spin lies in a p orbital of O, r²SCAN's isotropic part there was 50% too large, and HSE06's 4%. At a Zn with spin in its d shell, the core's term that is left out can exceed the isotropic coupling. In six defects' cells in r²SCAN, four k-points moved the largest isotropic coupling by at most 3%, though in three the gap closed, so a larger cell, which wasn't tried, might not hold the electron so. LAK's and HSE06's values are at r²SCAN's structure, and would differ at their own. No second code has repeated a film.", "lab_check": "Against the largest principal values at ten nuclei, of interstitial Zn in ZnSe, H in CaF₂, muonium in MgO and the radicals ZnH, GaO and InO, HSE06's median miss was 5%, with eight within 30%, which passes our bars of 15% and three quarters. r²SCAN's was 5%, and LAK's 6%. But the only Ga and In among them, in GaO and InO, were 46 and 68% too small in HSE06, 30 and 44% in r²SCAN, and 10 and 12% in LAK. We found no measured coupling of a vacancy, or in a film.", "series": "Hyperfine couplings: oxygen vacancies in amorphous Ga₂O₃", "cell": {"name": "cell 1, site 80, from a later search", "atoms_with_no_defect": "Ga72 O108", "side_Å": 12.95, "film's_density_g/cm³": 5.26}, "charge": "+1", "metals_about_the_vacant_site_in_the_perfect_film": "Ga3", "atoms_within_4_Å_of_the_defect_or_described_below,_by_their_numbers_in_this_cell,_xyz_in_Å": "the vacant site: 0.00 0.00 0.00; Ga 18: 0.90 0.42 -1.41; Ga 57: -1.98 -0.09 -0.11; O 110: -1.03 -1.94 0.19; O 163: 2.03 -0.86 0.63; Ga 45: 0.53 -1.93 1.16; O 117: -1.79 -0.46 -1.91; O 101: -2.18 -0.05 1.74; O 162: -2.12 1.86 -0.52; O 167: 0.91 -1.06 -2.58; O 151: 0.09 1.93 -2.28; O 119: 0.05 -1.19 2.81; Ga 13: -0.84 0.74 2.87; O 103: 1.01 1.27 2.74; Ga 5: 2.41 0.25 2.09; O 81: 2.63 0.88 -1.70; Ga 70: -0.76 -1.78 -2.65; Ga 64: -1.77 2.03 -2.37; O 152: -1.28 2.59 2.19; O 146: 1.55 -3.31 0.50; O 164: -3.85 -0.12 -0.46; Ga 65: 3.32 -2.44 0.32; Ga 69: -1.78 -3.62 -0.35", "electrons": "one more than O²⁻, OH⁻, H⁻ and H₂ need", "spin's_spread": {"r²SCAN": 0.024, "LAK": 0.025, "HSE06": 0.022}, "atom_with_the_most_spin_in_its_sphere": {"r²SCAN": "Ga 18", "LAK": "Ga 18", "HSE06": "Ga 18"}, "nuclei,_which_are_any_H_and_the_atoms_with_the_most_spin_or_contact_density": [{"nucleus": "⁶⁹Ga of atom 18", "neighbours": "O at 1.82, 1.89 and 1.92 Å; nearest metal Ga at 3.02 Å", "from_the_defect_Å": 1.72, "in_the_perfect_film": "O at 1.81, 1.83, 1.85 and 1.87 Å; nearest metal Ga at 3.08 Å", "moved_from_there_Å": 0.1, "spin_in_s,_p_and_d": {"r²SCAN": "0.161 0.126 0.000", "LAK": "0.164 0.125 -0.002", "HSE06": "0.165 0.127 0.003"}, "isotropic_coupling_MHz": {"r²SCAN": 3149, "LAK": 3261, "HSE06": 3199}, "principal_values_MHz": {"r²SCAN": [3072, 3074, 3301], "LAK": [3179, 3182, 3421], "HSE06": [3120, 3122, 3356]}}, {"nucleus": "¹⁷O of atom 151", "neighbours_(and_how_many_O_each_metal_has)": "Ga at 1.87 Å (4 O), Ga at 1.88 Å (5 O), Ga at 1.92 Å (3 O)", "from_the_defect_Å": 2.99, "in_the_perfect_film": "Ga at 1.87 Å (4 O), Ga at 1.87 Å (4 O), Ga at 1.89 Å (5 O)", "moved_from_there_Å": 0.07, "spin_in_s,_p_and_d": {"r²SCAN": "0.007 0.060 0.000", "LAK": "0.007 0.063 0.000", "HSE06": "0.007 0.057 0.000"}, "isotropic_coupling_MHz": {"r²SCAN": -60.5, "LAK": -62.4, "HSE06": -59.9}, "principal_values_MHz": {"r²SCAN": [-48.1, -48.3, -85.1], "LAK": [-50.0, -50.4, -86.7], "HSE06": [-47.8, -47.9, -83.9]}}, {"nucleus": "¹⁷O of atom 163", "neighbours_(and_how_many_O_each_metal_has)": "Ga at 1.87 Å (4 O), Ga at 1.92 Å (4 O), Ga at 2.07 Å (5 O)", "from_the_defect_Å": 2.29, "in_the_perfect_film": "Ga at 1.87 Å (4 O), Ga at 1.87 Å (4 O), Ga at 2.06 Å (5 O)", "moved_from_there_Å": 0.34, "spin_in_s,_p_and_d": {"r²SCAN": "0.008 0.034 0.000", "LAK": "0.008 0.039 0.000", "HSE06": "0.008 0.031 0.000"}, "isotropic_coupling_MHz": {"r²SCAN": -70.3, "LAK": -72.3, "HSE06": -68.6}, "principal_values_MHz": {"r²SCAN": [-63.3, -63.5, -84.2], "LAK": [-64.8, -65.1, -86.9], "HSE06": [-61.9, -62.1, -82.0]}}, {"nucleus": "⁶⁹Ga of atom 57", "neighbours": "O at 1.84, 1.87, 1.90, 2.00 and 2.10 Å; nearest metal Ga at 2.91 Å", "from_the_defect_Å": 1.99, "in_the_perfect_film": "O at 1.86, 1.86, 1.95, 1.95 and 1.99 Å; nearest metal Ga at 2.93 Å", "moved_from_there_Å": 0.14, "spin_in_s,_p_and_d": {"r²SCAN": "0.004 0.009 0.007", "LAK": "0.003 0.006 0.008", "HSE06": "0.004 0.009 0.008"}, "isotropic_coupling_MHz": {"r²SCAN": 83, "LAK": 56, "HSE06": 74}, "principal_values_MHz": {"r²SCAN": [72, 74, 102], "LAK": [45, 47, 75], "HSE06": [64, 65, 94]}}, {"nucleus": "⁶⁹Ga of atom 65", "neighbours": "O at 1.87, 1.90, 1.97, 2.02 and 2.07 Å; nearest metal Ga at 2.96 Å", "from_the_defect_Å": 4.14, "in_the_perfect_film": "O at 1.85, 1.85, 1.87 and 1.87 Å; nearest metal Ga at 2.89 Å", "moved_from_there_Å": 0.54, "spin_in_s,_p_and_d": {"r²SCAN": "0.004 0.003 0.001", "LAK": "0.003 0.003 0.001", "HSE06": "0.003 0.002 0.000"}, "isotropic_coupling_MHz": {"r²SCAN": 75.7, "LAK": 66.5, "HSE06": 61.4}, "principal_values_MHz": {"r²SCAN": [73.7, 73.8, 79.7], "LAK": [64.2, 64.3, 70.8], "HSE06": [59.6, 59.7, 65.1]}}, {"nucleus": "⁶⁹Ga of atom 69", "neighbours": "O at 1.83, 1.91, 1.91, 1.92 and 2.15 Å; nearest metal Ga at 2.96 Å", "from_the_defect_Å": 4.05, "in_the_perfect_film": "O at 1.80, 1.86, 1.88 and 1.88 Å; nearest metal Ga at 2.93 Å", "moved_from_there_Å": 0.15, "spin_in_s,_p_and_d": {"r²SCAN": "0.002 0.002 0.001", "LAK": "0.002 0.002 0.001", "HSE06": "0.002 0.002 0.000"}, "isotropic_coupling_MHz": {"r²SCAN": 40.2, "LAK": 35.7, "HSE06": 34.9}, "principal_values_MHz": {"r²SCAN": [38.9, 39.0, 42.9], "LAK": [34.2, 34.3, 38.5], "HSE06": [33.6, 33.7, 37.5]}}], "ESR_pattern's_standard_deviation_mT": {"whole": {"r²SCAN": 126.0, "LAK": 130.4, "HSE06": 127.9}, "without_the_nucleus_that_adds_most": {"r²SCAN": 5.5, "LAK": 4.5, "HSE06": 4.7}}, "run_times": ["r²SCAN single point with spin, and hyperfine couplings, in VASP (179 atoms): 1,367 s on 16 vCPUs (Intel Xeon).", "LAK single point with spin, and hyperfine couplings, in VASP (179 atoms): 1,431 s on 16 vCPUs (Intel Xeon).", "HSE06 single point with spin, and hyperfine couplings, in VASP (179 atoms): 3,407 s on 32 vCPUs (AMD EPYC)."]}